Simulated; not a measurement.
{"formula": "NiPd5", "space_group": "Cmmm", "property": "band gap", "method": {"name": "HSE06, without phonons or spin–orbit coupling", "program": "dft", "known_error": "In our tests HSE06 closed several narrow gaps, of up to 0.3 eV, and an optical one of 0.75 eV. A zero can also be false where the real crystal has a lower symmetry."}, "notes": ["The remaining notes are on the crystal's structure and ground state.", "r²SCAN can give a metal moments that are too large, or that the real one lacks, and can choose the wrong order."], "caution": "The crystal's structure or ground state is in some doubt; see the notes after the results.", "structure": {"cell": {"a": 3.857, "b": 11.526, "c": 3.872}, "sites": [["Ni", "2a", 0, 0, 0], ["Pd", "2c", 0.5, 0, 0.5], ["Pd", "4i", 0, 0.3378, 0], ["Pd", "4j", 0, 0.1631, 0.5]], "relaxed_in": "r²SCAN", "starting_structure": "a calculated one from the Alexandria database"}, "values": {"band_gap_eV": 0.0}, "ground_state": {"method": "r²SCAN", "program": "dft", "energy_above_hull_meV_per_atom": 24, "band_gap_eV": 0.0, "magnetic_order": "ferromagnetic", "kind_of_order_is_decided_in_this_method": false}, "notes_on_the_results": {"notes": ["Neither spin has a gap at the Fermi level in HSE06.", "The remaining notes are on the crystal's structure and ground state.", "Another structure of this formula, one from Alexandria in space group P4/mmm, lies 20 meV per atom below the crystal.", "The magnetic order is undecided, since the lowest states are too close to rank with confidence."]}, "run_times": {"this_property": ["HSE06 single point with band energies (6 atoms, 300 k-points, bands at 11 k-points, spin-polarised): 17 min on 16 vCPUs (AMD EPYC).", "HSE06 single point (6 atoms, 300 k-points, spin-polarised): 6.0 min on 16 vCPUs (AMD EPYC).", "Together these used 6.1 vCPU-hours."]}}